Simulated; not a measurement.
{"formula": "Sr2MnCl6", "space_group": "P2_1/c", "property": "effective masses", "method": {"name": "r²SCAN+U+rVV10 without spin–orbit coupling or phonons, as the bare bands' conductivity masses, averaged over each edge's carriers at 300 K", "program": "The DFT code and BoltzTraP2 26.3.1"}, "notes": ["A carrier's mass is the harmonic mean over directions.", "The distance to the next band is the least at one k-point, among the states within 0.1 eV of the edge.", "The moments are held in their order, which a real crystal may have lost at 300 K. Another order, even of nearly the same energy, can halve or double a heavy mass.", "Values are capped at 50 mₑ. A heavier mass is only rough, and the interpolation's noise can make it far too light.", "These masses can depend strongly on the U, and with the same U two codes differed by a quarter in one of our tests. Real carriers in such a crystal may hop as small polarons, which are left out.", "Coordinates of k are in the reciprocal axes of the conventional cell.", "The remaining notes are on the crystal's structure and ground state.", "In our tests on five chlorides and bromides, the gap in r²SCAN with a U was up to 1.5 eV too narrow.", "r²SCAN+U+rVV10 can choose the wrong magnetic order, or give one to a crystal that really has none."], "caution": "Some of these results are doubtful; see the notes after them.", "values": {"electron_mass_mₑ": 4.5, "electron_masses_by_direction_mₑ": {"along b": 2.9, "along a": 3.4, "normal to the ab plane": 25}, "electron_density_of_states_mass_mₑ": 3.8, "effective_density_of_conduction_states_at_300_K_per_cm3": 1.9e+20, "conduction_bottom_at": "zone-boundary point k = (0.5, 0, 0)", "distance_to_the_next_conduction_band_of_its_spin_eV": 0.16, "hole_mass_mₑ": 29, "hole_masses_by_direction_mₑ": {"at 9° from the normal to the ab plane": 12, "at 9° from a": "over 50", "along b": "over 50"}, "hole_density_of_states_mass_mₑ": 15, "effective_density_of_valence_states_at_300_K_per_cm3": 1.4e+21, "valence_top_at": "zone-boundary point k = (0.5, 0, −0.5)", "distance_to_the_next_valence_band_of_its_spin_eV": 0.17}, "structure": {"cell": {"a": 6.454, "b": 7.562, "c": 11.135, "beta": 123.82}, "sites": [["Sr", "4e", 0.2846, 0.1092, 0.7451], ["Mn", "2a", 0, 0, 0], ["Cl", "4e", 0.1395, 0.0307, 0.2562], ["Cl", "4e", 0.2144, 0.697, 0.0568], ["Cl", "4e", 0.3837, 0.1672, 0.0566]], "relaxed_in": "r²SCAN+U+rVV10 (U = 1.7 eV on Mn)", "starting_structure": "a calculated one from the Alexandria database"}, "ground_state": {"method": "r²SCAN+U+rVV10", "program": "dft", "energy_above_hull_meV_per_atom": 3, "magnetic_order": "antiferromagnetic"}, "notes_on_the_results": {"notes": ["Holes, whose edge lies at the zone-boundary point k = (0.5, 0, −0.5): 12.4 mₑ at 9° from the normal to the ab plane, 57 at 9° from a and 190 along b, with a harmonic mean of 29.1. Their density-of-states mass, with all bands and valleys, is 14.8 mₑ. At the edge's own wavevector, the next band of its spin lies 0.37 eV lower. Among the states within 0.1 eV of the edge, that vertical distance falls to about 0.17 eV."], "on_the_method": {"known_error": "We have no test on magnets or on bands as narrow as its electrons' and holes', whose masses depend strongly on the functional and the U, and whose real carriers often hop as small polarons."}}, "run_times": {"this_property": ["r²SCAN+U+rVV10 single point with band energies, 5 runs (18 atoms, 96 k-points, spin-polarised): from 20 s (bands at 1 k-point) to 2.4 min (bands at 320 k-points) on 16 vCPUs, summing to 6.5 min.", "BoltzTraP2, band interpolation and Boltzmann transport (18 atoms, 10 bands, 314 irreducible k-points): 5 s on 4 vCPUs (AMD EPYC).", "Together these used 1.7 vCPU-hours."]}}